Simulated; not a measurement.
{"formula": "MgGeAs2", "space_group": "I-42d", "property": "point defect", "of": {"defect": "interstitial Ge"}, "method": {"name": "r²SCAN supercell at one k-point, searched from several starting structures in PBEsol, corrected for its size, and set against HSE06's band edges, with the energies of the states that are stable or nearly so from a larger supercell of 96 atoms", "program": "VASP 6.6.1, with our DFT code for the band edges and the permittivity, and pydefect 0.10.1 for the correction", "known_error": "This sort of defect wasn't checked systematically, but donors' levels deeper than 0.1 eV were 0.4 eV from measured ones on average, and anion vacancies' 0.6 eV; formation energies were 0.5 eV off for Schottky and Frenkel pairs, nearly all in halides, and a like calculation of neutral oxygen vacancies was 0.8 eV off; those tests had no larger supercell."}, "notes": ["Charges from +4 to 0 were calculated, in a supercell of 48 atoms whose images lie 10.9 Å apart. There, at one mean-value k-point, away from Γ, VASP relaxed 25 defect structures with PBEsol, and then, with r²SCAN, the best at each charge that the defect held. A relaxation stops, often at its first step in the second functional, once it is predicted to gain under 4 meV more in the first or 8 meV in the second, and that gain is counted. One that runs out of steps may have up to 50 meV left. The size correction (after Kumagai and Oba) uses a static permittivity of 11.9 to 12.5 by axis.", "The remaining notes are on the crystal's structure and ground state.", "The gap in r²SCAN is typically 20 to 30% too narrow, by our tests."], "caution": "Some of these results are doubtful; see the notes after them.", "values": {"host_band_gap_eV": 1.51, "stable_charges": [2, 1, 0], "further_charges_may_be_stable": true, "transition_levels": [{"charges": "+2/+1", "above_valence_band_eV": 0.75, "below_conduction_band_eV": 0.76}, {"charges": "+1/0", "above_valence_band_eV": 0.98, "below_conduction_band_eV": 0.53}], "formation_energy_with_fermi_level_at_valence_band_top_eV": {"+3": 2.1, "+2": 1.57, "+1": 2.32, "0": 3.3}, "formation_energy_with_fermi_level_in_mid_gap_eV": 3.07, "growth_for_these_energies": {"favours_the_defect": "most", "chemical_potentials_from_elements_at_0_K_eV": {"Ge": -0.05}, "in_equilibrium_with": ["the phases into which the crystal would decompose, in its place", "solid GeAs from the Materials Project", "solid Mg₃As₂ from the Materials Project"]}, "unpaired_electrons": {"+2": 0, "+1": 1, "0": 0}, "capture_of_a_carrier": {"charge_before": 2, "captures": "electron", "zero_phonon_line_eV": 0.76, "relaxation_energy_eV": 0.33, "mean_phonon_energy_meV": 12, "huang_rhys_factor": 27.3, "classical_barrier_to_nonradiative_capture_eV": 0.14, "emission_peak_if_radiative_eV": 0.43, "emission_width_at_300_K_eV": 0.31}}, "structure": {"cell": {"a": 5.962, "c": 11.097}, "sites": [["Mg", "4a", 0, 0, 0], ["Ge", "4b", 0, 0, 0.5], ["As", "8d", 0.2752, 0.25, 0.125]], "relaxed_in": "r²SCAN", "starting_structure": "a calculated one from the Materials Project"}, "ground_state": {"method": "r²SCAN", "program": "our DFT code", "energy_above_hull_meV_per_atom": 8, "magnetic_order": "none"}, "notes_on_the_results": {"notes": ["Aligned by the mean electrostatic potential, HSE06's valence-band top lies 0.18 eV below r²SCAN's, and its conduction-band bottom 0.11 eV above r²SCAN's, whose gap is 1.21 eV with the supercell's settings. Unless it is said below, a deep level stays put while those edges move, so its depth changes by that edge's shift.", "With r²SCAN, VASP also relaxed the states that are stable or nearly so in a larger supercell, of 96 atoms whose images lie 13.8 Å apart, and corrected them likewise. That changed their energies by +0.02 eV at +2, +0.11 eV at +1 and +0.20 eV at 0. The results include those changes, while the structures, the relaxation that follows a capture and any other state's energy are the first cell's. Counting from the valence-band top, the first cell alone gave (+2/+1) at 0.66 eV; (+1/0) at 0.89 eV. A still larger cell might move the formation energy by up to as much again, either way.", "At a charge of +2, it has 2 Mg at 2.72 to 2.75 Å, 6 As at 2.78 to 3.07 Å and 2 Ge at 2.86 Å. At a charge of +1, with one unpaired electron and 73% of the atoms' spin on three Ge and two As, it has 5 As at 2.57 to 2.99 Å, 2 Mg at 2.73 to 2.79 Å and 2 Ge at 2.88 Å. At a charge of 0, it has 5 As at 2.50 to 3.01 Å, 2 Mg at 2.69 to 2.77 Å and 2 Ge at 2.96 Å.", "These energies put the crystal 8 meV per atom above its competing phases of other formulas, which is within the functional's error, so it is taken as level with them, which narrows the chemical potentials' range or fixes them. From its element at 0 K, whatever else that would form, it costs 0.05 eV less.", "At a charge of +2 the defect can capture an electron from the conduction-band bottom, which frees 0.76 eV. The atoms then move, by 7.3 amu^½ Å in mass-weighted distance, and give 0.33 eV to phonons, so the emission peaks at 0.43 eV. Of that relaxation, 0.03 eV is the correction for the cell's size, mostly for the ions' polarisation beyond it. The motion and its forces are only those within the cell. By the forces that set off that motion, the phonons' mean energy is 12 meV, and so the Huang–Rhys factor is 27. That makes the band 0.15 eV wide at half its height in the cold, and 0.31 eV at 300 K. The two states' parabolas cross 0.14 eV up, which is the classical barrier to capture without light. Any error in HSE06's gap passes into these energies. Stiff modes rule the phonons' mean energy, so the Huang–Rhys factor is a lower bound. In our tests in GaN, this method's emission peaks were 0.15 to 0.9 eV too low.", "No run was made at a negative charge, since the search stops where PBEsol shows no level of the defect's own for more electrons, so such a state isn't ruled out.", "With the Fermi level at the valence-band top, the formation energy is 2.75 eV at a charge of +4. By these runs that charge is never stable, and in a larger cell the defect may not keep it.", "The size correction reaches 1.7 eV in the first supercell, so the energy at a charge of +3 is less sure. The charge +1 is stable by only 0.12 eV, which is within this method's error, so it may not be stable at all. Each charge's spin was chosen in PBEsol, at a k-point that splits degenerate levels, so a higher one may be the true one. Only its likeliest places were calculated, so a lower one may have been missed. Only the nearest neighbours are listed, so longer bonds may be left out."]}, "run_times": {"this_property": ["Our DFT code, r²SCAN single point (8 atoms, 75 k-points): 8 s on 4 vCPUs (AMD EPYC).", "Our DFT code, HSE06 single point with band energies (8 atoms, 75 k-points, bands at 5 k-points): 66 s on 16 vCPUs (AMD EPYC).", "Our DFT code, r²SCAN single point with band energies (8 atoms, 5×5×5 k-mesh, bands at 4 k-points): 11 s on 4 vCPUs (AMD EPYC).", "Our DFT code, r²SCAN DFPT Γ-point phonons, permittivity and Born charges with their ground state (8 atoms, 147 k-points, 8×8×8 k-mesh for the density and further k-points of its own for the field's response): 7.6 min on 4 vCPUs (Intel Xeon Platinum 8259CL).", "pydefect, finite-size charge corrections, 26 runs: 2 to 3 s each on 4 vCPUs, summing to 62 s.", "Its runs, timed or not, include those on the perfect crystal, and any on an element, but not those behind its hull of competing phases."]}}